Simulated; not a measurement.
{"material": "amorphous Si₂₇As₂₀Te₅₃", "nominal_atomic_percent": {"As": 20.0, "Si": 27.0, "Te": 53.0}, "how_its_cells_were_made": "A learned potential (a NEP) cooled 6 melts of about 100 atoms (starting temperature 1200 K) at 0.7 K/ps, under 0.3 GPa, and another, PET-MAD, annealed them. VASP, in r²SCAN+rVV10 without spin, then relaxed each glass's atoms and volume at 0 K. The melts were cooled under a load, which was chosen to bring six trial glasses near their measured densities. So fast a quench leaves more disorder than a real glass has, and the composition may really crystallise or unmix.", "cell": "Number 5 of 6. One cell's values scatter about the glass's.", "atoms_in_the_cell": {"As": 20, "Si": 27, "Te": 53}, "structure": {"method": "A learned potential's quench, last relaxed in r²SCAN+rVV10 by our DFT code.", "cubic_cell_side_angstrom": 14.965, "positions_angstrom": {"As": [[13.52, 13.67, 4.37], [2.84, 14.0, 14.39], [3.84, 13.5, 8.73], [8.46, 5.12, 4.49], [8.65, 10.61, 5.74], [1.11, 3.57, 3.11], [11.26, 2.89, 9.18], [7.23, 14.52, 6.91], [9.42, 6.45, 8.2], [13.89, 14.53, 14.3], [14.28, 1.14, 10.66], [4.34, 14.83, 12.58], [10.2, 5.3, 0.98], [2.14, 11.28, 10.55], [0.49, 13.76, 7.77], [2.03, 8.98, 9.64], [0.06, 12.36, 9.76], [3.35, 4.73, 2.79], [12.12, 5.2, 5.91], [12.12, 5.62, 11.37]], "Si": [[9.07, 12.64, 14.06], [8.79, 6.78, 14.72], [4.35, 2.33, 7.84], [9.82, 4.82, 6.46], [4.31, 3.88, 4.78], [5.1, 5.61, 6.13], [5.47, 7.4, 13.01], [12.89, 3.81, 7.7], [2.58, 6.79, 3.91], [10.87, 11.46, 5.43], [2.66, 1.16, 0.48], [4.89, 0.05, 7.17], [7.04, 12.41, 5.74], [0.81, 14.27, 10.99], [8.91, 6.83, 12.41], [14.1, 6.38, 10.3], [2.49, 7.73, 11.66], [0.5, 4.15, 0.88], [13.81, 11.46, 3.44], [13.65, 0.23, 8.48], [5.32, 0.35, 3.61], [3.05, 14.86, 10.53], [10.45, 5.02, 9.79], [0.81, 13.62, 13.23], [12.94, 12.42, 14.65], [5.84, 12.9, 9.83], [14.23, 12.41, 6.28]], "Te": [[3.09, 8.77, 2.37], [8.52, 4.57, 11.39], [11.41, 14.26, 8.97], [12.26, 3.12, 2.8], [3.29, 2.36, 10.13], [7.7, 14.49, 9.51], [4.29, 6.02, 11.23], [0.89, 11.05, 12.89], [10.0, 8.95, 0.28], [9.97, 6.8, 3.2], [6.89, 7.1, 5.23], [12.69, 11.13, 12.42], [8.92, 10.63, 8.37], [4.87, 10.82, 3.11], [0.84, 10.95, 4.93], [6.99, 11.52, 0.07], [0.32, 6.71, 0.96], [0.05, 6.76, 3.72], [6.22, 10.53, 8.92], [2.5, 3.0, 6.27], [12.38, 11.09, 7.43], [10.99, 13.9, 4.83], [5.06, 1.41, 1.31], [1.17, 0.99, 2.47], [11.07, 7.97, 11.78], [6.33, 6.32, 0.18], [10.61, 1.42, 13.35], [13.28, 3.13, 0.17], [3.11, 7.17, 6.37], [5.1, 10.74, 5.96], [9.61, 2.42, 7.23], [5.96, 4.3, 8.11], [7.98, 9.78, 2.03], [11.63, 7.47, 7.2], [14.63, 11.09, 1.08], [10.77, 12.73, 0.93], [0.4, 6.6, 12.5], [8.4, 3.49, 1.11], [8.28, 14.96, 13.26], [6.36, 2.33, 4.78], [5.42, 12.47, 12.27], [14.44, 8.6, 9.14], [2.15, 3.26, 14.1], [11.79, 10.01, 3.59], [3.59, 9.0, 13.55], [9.91, 11.56, 11.95], [10.02, 1.66, 2.58], [7.31, 8.7, 11.95], [13.78, 1.79, 6.47], [7.11, 13.48, 3.41], [3.52, 14.39, 5.1], [12.35, 14.61, 11.85], [0.04, 4.51, 8.89]]}}, "density": {"method": "The volume that VASP's r²SCAN+rVV10 gave after the learned potential's quench.", "known_error": "It was about 4% under the measured density in 32 chalcogenide glasses and films.", "g_per_cm3": 4.47}, "thermal_conductivity": {"method": "Calculated by the harmonic theory of Allen and Feldman, in r²SCAN+rVV10 without spin, by our plane-wave PAW DFT code. That relaxed the cell's atoms again at its volume, to 0.003 eV/Å, and found its force constants by perturbation theory, at 300 eV and Γ. They were interpolated to 4×4×4 wavevectors, with the long-ranged forces of the Born charges. A mode's diffusivity sums its couplings to the others by the heat flux, and we gave that sum's delta function a Gaussian's standard deviation of 0.38 meV, which is four spacings of the lower half of the modes. The modes have Bose–Einstein statistics, and the structure is frozen at every temperature. Anharmonicity, the long free paths of sound waves, any electrons' heat and a film's interfaces are left out.", "known_error": "It usually reads low, and it failed its check on changes. For about 35 chalcogenide glasses and films at room temperature, it gave a median of about 0.75 of the measured value, and 0.6 to 1.15 for eight in ten. Most bulk selenides read about 0.7, as did Ge₂Sb₂Te₅, the best-measured film, while one laboratory's films and two Te-rich glasses mostly read high. It followed the changes among bulk Ge–Ga–Se glasses, but among like tellurides it did worse than assuming none. Other temperatures are unchecked, and many such glasses soften or crystallise below 600 K.", "at_300_k_w_per_m_k": 0.109, "along_x_y_and_z_at_300_k_w_per_m_k": [0.11, 0.0983, 0.119], "by_temperature_w_per_m_k": {"100 K": 0.0986, "150 K": 0.104, "200 K": 0.106, "250 K": 0.108, "300 K": 0.109, "400 K": 0.11, "500 K": 0.11, "600 K": 0.111}}, "dielectric_response": {"method": "Perturbation theory in r²SCAN+rVV10 by our DFT code, on one shifted k-point, with the ions' part from the harmonic modes at Γ. One soft mode can dominate that part in a cell.", "known_error": "These weren't checked against measurements, and defect levels in a quenched cell's gap can inflate them. In 99 chalcogenide cells the electronic constant was a median 6% above that of a method in VASP, and the static one 9%. In this cell, the program warned that the k-points may be too few for this response.", "electronic_dielectric_constant": 9.49, "static_dielectric_constant": 12.1, "mean_born_charges_e": {"As": -0.27, "Si": 1.63, "Te": -0.73}}, "run_times": ["r²SCAN+rVV10 relaxation, perturbation theory with a field and Allen–Feldman sums in our DFT code (100 atoms): 1,296 s on 16 vCPUs (AMD EPYC)."]}